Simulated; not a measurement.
{"conductor": "TiN (rock salt)", "space_group": "Fm-3m (225)", "shape": "a free-standing (100) film", "atoms_in_the_bare_cut's_repeat": "Ti19N19", "nominal_thickness_nm_at_r²SCAN's_lattice": 4.02, "series": ["The (100) films of TiN (rock salt)"], "about": "The ballistic conductance counts the channels that are open along the current, with the atoms at rest. It's the most that this perfect periodic structure could pass, with ideal contacts, and isn't a resistivity: a real line conducts far less once it's longer than a mean free path, and roughness can scatter its surface's states most.", "method": "Plane-wave PAW DFT in VASP, in r²SCAN, PBEsol and RPBE, at 450 eV, with the datasets N and Ti_pv, about 15 Å of vacuum and no dipole correction. The structure is r²SCAN's, and in PBEsol and RPBE it's scaled evenly to that method's own bulk volume, without being relaxed again. The self-consistent run, which gives the work function, has a Gaussian smearing of 0.06 eV, and k-points that span 60 Å or more. In its fixed potential we took the bands and their slopes at 120 k-points in r²SCAN. Our own script then continued each level linearly across its cell of that mesh, found the chemical potential at 300 K, and averaged the number of open channels over the electrons' energies. The bulk's values are calculated likewise, along the same direction. The nominal thickness is that of a layer that holds the conductor's atoms at the bulk's mean volume for an atom. The excess energy is at 0 K, over as much of the bulk crystal as its atoms make. 1 fΩ m² is 10⁻¹⁵ Ω m², and one quantum is 77.5 µS.", "structure_found_by": "It's a flat cut through the crystal. It keeps r²SCAN's bulk lattice along its plane, in the shortest repeat. PBEsol relaxed all its atoms, both as cut and from a shaken start with no symmetry. The shaken one ended no lower, to within 11 meV, so r²SCAN then relaxed the other. Longer repeats and other packings weren't searched, so it needn't be the lowest form, and a real film might reconstruct or break up. r²SCAN's relaxation has 0.1 eV of smearing, and k-points that span 40 Å or more. With those it also tried a start with parallel moments and one with mixed signs. No moment of 0.1 μB stayed that lowers the cell by 3 meV, so the final runs start with no spin.", "tests": "Our sums gave free electrons' exact conductance within 1% in one, two and three dimensions, but they can miscount at a node or a small gap, usually upwards, unless the mesh there is very fine. Several metals' bulk conductances are within about 1% of those that a second code, our DFT code, gave by another method, and CoSi's and CuAl2's within 3%. A finer mesh moved most tested bulks' by at most about 1%. In seven films, of Cu, Ru, Mo, NiAl, MoP, CoSi and NbAs, a cutoff of 600 eV, 5 Å more vacuum, denser k-points or a finer mesh for the bands moved r²SCAN's conductance by at most 1.1%, its excess energy by 0.4% and its work function by 0.03 eV (0.7%). ", "lab_check": "The conductance hasn't been checked against measurements. The work functions missed our check, on 24 clean faces of ten elements, in films of 1.5 nm or more, against Derry, Kern and Worth's recommended values (as arXiv:1902.07811 quotes them). On average r²SCAN's were 0.28 eV (5.9%) off, PBEsol's 0.20 eV (4.2%) and RPBE's 0.41 eV (8.7%), mostly too low, where our mark was 5%. Their changes between faces were 38 to 43% off, against a mark of 35%, though about 89% had the right sign.", "results": {"r²SCAN": {"ballistic_conductance_along": {"[011]": {"in_quanta_of_2e2_over_h_per_nm_of_width": 62.9, "per_area_of_the_cross_section_per_fOhm_m2": 1.21, "the_bulk's_per_fOhm_m2": 1.26, "over_the_bulk's": 0.964, "quanta_with_the_chemical_potential_shifted_by_eV": {"-0.2": 58.8, "-0.1": 61.0, "+0.1": 64.4, "+0.2": 67.5}, "conductivity_over_the_bulk's_if_all_states_had_one_lifetime": 0.92}, "[001]": {"in_quanta_of_2e2_over_h_per_nm_of_width": 57.4, "per_area_of_the_cross_section_per_fOhm_m2": 1.11, "the_bulk's_per_fOhm_m2": 1.13, "over_the_bulk's": 0.982, "quanta_with_the_chemical_potential_shifted_by_eV": {"-0.2": 54.0, "-0.1": 55.7, "+0.1": 58.4, "+0.2": 60.8}, "conductivity_over_the_bulk's_if_all_states_had_one_lifetime": 0.92}}, "density_of_states_at_the_chemical_potential_per_eV_and_atom_of_the_conductor": 0.411, "the_bulk's_density_of_states": 0.409, "work_function_eV": 2.78, "excess_energy_eV_per_atom": 0.043, "excess_energy_per_nominal_surface_J_m2": 1.47}, "PBEsol": {"lengths_scaled_by": 0.9933, "ballistic_conductance_along": {"[011]": {"in_quanta_of_2e2_over_h_per_nm_of_width": 62.9, "per_area_of_the_cross_section_per_fOhm_m2": 1.22, "the_bulk's_per_fOhm_m2": 1.27, "over_the_bulk's": 0.961, "quanta_with_the_chemical_potential_shifted_by_eV": {"-0.2": 59.0, "-0.1": 60.8, "+0.1": 64.5, "+0.2": 67.4}, "conductivity_over_the_bulk's_if_all_states_had_one_lifetime": 0.914}, "[001]": {"in_quanta_of_2e2_over_h_per_nm_of_width": 57.3, "per_area_of_the_cross_section_per_fOhm_m2": 1.11, "the_bulk's_per_fOhm_m2": 1.13, "over_the_bulk's": 0.981, "quanta_with_the_chemical_potential_shifted_by_eV": {"-0.2": 54.0, "-0.1": 55.3, "+0.1": 58.4, "+0.2": 60.6}, "conductivity_over_the_bulk's_if_all_states_had_one_lifetime": 0.914}}, "density_of_states_at_the_chemical_potential_per_eV_and_atom_of_the_conductor": 0.401, "the_bulk's_density_of_states": 0.404, "work_function_eV": 2.97, "excess_energy_eV_per_atom": 0.043, "excess_energy_per_nominal_surface_J_m2": 1.48}, "RPBE": {"lengths_scaled_by": 1.0095, "ballistic_conductance_along": {"[011]": {"in_quanta_of_2e2_over_h_per_nm_of_width": 62.1, "per_area_of_the_cross_section_per_fOhm_m2": 1.19, "the_bulk's_per_fOhm_m2": 1.23, "over_the_bulk's": 0.964, "quanta_with_the_chemical_potential_shifted_by_eV": {"-0.2": 57.8, "-0.1": 60.3, "+0.1": 63.9, "+0.2": 67.4}, "conductivity_over_the_bulk's_if_all_states_had_one_lifetime": 0.924}, "[001]": {"in_quanta_of_2e2_over_h_per_nm_of_width": 56.8, "per_area_of_the_cross_section_per_fOhm_m2": 1.08, "the_bulk's_per_fOhm_m2": 1.1, "over_the_bulk's": 0.986, "quanta_with_the_chemical_potential_shifted_by_eV": {"-0.2": 52.9, "-0.1": 55.1, "+0.1": 57.8, "+0.2": 60.6}, "conductivity_over_the_bulk's_if_all_states_had_one_lifetime": 0.924}}, "density_of_states_at_the_chemical_potential_per_eV_and_atom_of_the_conductor": 0.437, "the_bulk's_density_of_states": 0.44, "work_function_eV": 2.76, "excess_energy_eV_per_atom": 0.03, "excess_energy_per_nominal_surface_J_m2": 1.02}}, "agreement_on_the_conductance_per_area": {"[011]": {"range_across_methods_as_percent_of_their_mean": 3, "it_is": "below the bulk's in every method"}, "[001]": {"range_across_methods_as_percent_of_their_mean": 3, "it_is": "within 3% of the bulk's in at least one method"}}, "inside_the_film": {"about": "In r²SCAN. The shares of the conductance along [011] weigh each state by its projections on the atoms' spheres, which favour d orbitals.", "layers": 19, "spacings_of_the_top_layers_in_the_bulk_and_here_A": [[2.117, 2.09], [2.117, 2.116], [2.117, 2.125]], "percent_of_the_conductance_by_layer_from_the_top": [["TiN", 5.0], ["TiN", 5.8], ["TiN", 5.1], ["TiN", 5.2], ["TiN", 5.3], ["TiN", 5.1], ["TiN", 5.3], ["TiN", 5.3], ["TiN", 5.2], ["TiN", 5.3], ["TiN", 5.2], ["TiN", 5.3], ["TiN", 5.3], ["TiN", 5.1], ["TiN", 5.3], ["TiN", 5.2], ["TiN", 5.1], ["TiN", 5.8], ["TiN", 5.0]], "surface_states": {"about": "States with over three quarters of their weight within 5 Å of the outermost atoms. We haven't tested which of them are topological.", "percent_of_the_conductance": 1, "percent_of_the_atoms_that_lie_there": 32}}, "structure_in_r²SCAN": {"repeat_A": [[2.9943, 0.0, 0.0], [0.0, 2.9943, 0.0]], "currents'_directions": {"[011]": [1.0, 0.0, 0.0], "[001]": [0.707, 0.707, 0.0]}, "atoms_A": [["N", 1.497, 1.497, 7.43], ["Ti", 0.0, 0.0, 7.599], ["N", 0.0, 0.0, 9.592], ["Ti", 1.497, 1.497, 9.616], ["N", 1.497, 1.497, 11.736], ["Ti", 0.0, 0.0, 11.705], ["N", 0.0, 0.0, 13.829], ["Ti", 1.497, 1.497, 13.862], ["N", 1.497, 1.497, 15.968], ["Ti", 0.0, 0.0, 15.955], ["N", 0.0, 0.0, 18.081], ["Ti", 1.497, 1.497, 18.075], ["N", 1.497, 1.497, 20.193], ["Ti", 0.0, 0.0, 20.206], ["N", 0.0, 0.0, 22.321], ["Ti", 1.497, 1.497, 22.31], ["N", 1.497, 1.497, 24.43], ["Ti", 0.0, 0.0, 24.438], ["N", 0.0, 0.0, 26.55], ["Ti", 1.497, 1.497, 26.55], ["N", 1.497, 1.497, 28.67], ["Ti", 0.0, 0.0, 28.662], ["N", 0.0, 0.0, 30.779], ["Ti", 1.497, 1.497, 30.79], ["N", 1.497, 1.497, 32.907], ["Ti", 0.0, 0.0, 32.894], ["N", 0.0, 0.0, 35.019], ["Ti", 1.497, 1.497, 35.025], ["N", 1.497, 1.497, 37.132], ["Ti", 0.0, 0.0, 37.145], ["N", 0.0, 0.0, 39.271], ["Ti", 1.497, 1.497, 39.238], ["N", 1.497, 1.497, 41.364], ["Ti", 0.0, 0.0, 41.395], ["N", 0.0, 0.0, 43.508], ["Ti", 1.497, 1.497, 43.484], ["N", 1.497, 1.497, 45.67], ["Ti", 0.0, 0.0, 45.501]]}, "run_times": ["r²SCAN relaxation of a bulk crystal, in VASP, 2 runs (2 atoms): 19 to 41 s each on 16 vCPUs (AMD EPYC).", "r²SCAN bands of a bulk crystal, in VASP (2 atoms): 343 s on 16 vCPUs (Intel Xeon).", "PBEsol relaxation of a bulk crystal, in VASP, 2 runs (2 atoms): 12 to 13 s each on 16 vCPUs (AMD EPYC, Intel Xeon).", "PBEsol bands of a bulk crystal, in VASP (2 atoms): 87 s on 16 vCPUs (Intel Xeon).", "RPBE relaxation of a bulk crystal, in VASP, 2 runs (2 atoms): 11 to 15 s each on 16 vCPUs (AMD EPYC, Intel Xeon).", "RPBE bands of a bulk crystal, in VASP (2 atoms): 105 s on 16 vCPUs (Intel Xeon).", "PBEsol relaxation of a film, in VASP, 2 runs (38 atoms): 5,172 to 9,788 s each on 32 vCPUs (AMD EPYC, Intel Xeon).", "r²SCAN relaxation of a film, in VASP (38 atoms): 6,126 s on 32 vCPUs (Intel Xeon).", "r²SCAN single point of a film, in VASP, 2 runs (38 atoms): 2,919 to 9,570 s each on 32 vCPUs (AMD EPYC, Intel Xeon).", "r²SCAN bands of a film, in VASP (38 atoms): 4,293 s on 32 vCPUs (AMD EPYC).", "r²SCAN single point of a bulk crystal, in VASP (2 atoms): 57 s on 16 vCPUs (Intel Xeon).", "PBEsol bands of a film, in VASP (38 atoms): 3,958 s on 32 vCPUs (Intel Xeon).", "PBEsol single point of a bulk crystal, in VASP (2 atoms): 21 s on 16 vCPUs (Intel Xeon).", "RPBE bands of a film, in VASP (38 atoms): 2,341 s on 32 vCPUs (Intel Xeon).", "RPBE single point of a bulk crystal, in VASP (2 atoms): 18 s on 16 vCPUs (Intel Xeon)."]}